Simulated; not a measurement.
{"subject": "Segregation of Zn in place of Cu to the (101)[010] symmetric tilt boundary of CuAl2 (θ phase)", "series": ["Guests in place of Cu at the (101)[010] symmetric tilt boundary of CuAl2 (θ phase), in which the guest changes", "Zn in place of Cu at the grain boundaries of CuAl2 (θ phase), in which the boundary changes"], "method": "Plane-wave PAW r²SCAN, at a cutoff of 450 eV, with no spin–orbit coupling, zero-point energy or entropy. The periodic cell has 168 sites and one guest for every 0.92 nm² of the boundary, 9.8 Å from its images. Its size is fixed, and its second boundary, whose atoms are held, is 13.3 Å away. The learned potential PET-MAD proposed forms at the boundary from 24 starts. r²SCAN relaxed 2 of those forms, mostly the likeliest to be lowest. The perfect crystal, in a cell of 96 sites, was searched likewise. Throughout, the perfect crystal included, the guest replaces one Cu atom. It may prefer another sort of site, which isn't compared here. A guest beside a vacancy wasn't tried, and a large one may lie lower there. Relaxations ran to 0.015 eV/Å, looser than the program's default, on 4 k-points with a Gaussian smearing of 0.25 eV. Each energy is a single point on 23 k-points, at a smearing of 0.15 eV, with a search for lower electronic states, extrapolated to no smearing. In those the program solves a few k-points and interpolates to the rest, which isn't its default, and the search's trials take a coarser mesh. The other cells' meshes are about as dense. The other methods are such single points on r²SCAN's lowest structures, scaled to their own volume of CuAl2: PBEsol (360 eV, lengths × 1.0011) and RPBE (360 eV, lengths × 1.0199). Neighbours are an element's atoms up to 1.25 times as far as its nearest. A Bader charge is left out where the program warned that the basins are ill-defined. A segregation energy is a form's energy less that of the guest's lowest form in the perfect crystal, so a negative one means that the boundary binds it. Whether the guest would dissolve or precipitate isn't tested.", "known_errors": "In our tests on 6 cases in conducting compounds, twice the area moved the lowest segregation energy by 0.03 eV on average (3% of the mean size, and at most 0.05 eV), and the change in the work of separation by 0.02 eV on average (2% of the mean size, and at most 0.03 eV). Harder searches on other potentials found a form over 0.05 eV lower, in the bulk or at the boundary, in 1 of 20 random cases, and on the faces in 1 of 20. The wider cells were of NiAl, RuAl and TiN, the searches were in those, ZrN and TaN, and neither had a silicide or an antisite.", "lab_check": "Too few measurements could be compared to pass or fail our segregation energies in conducting compounds. Against the only one, a loosely measured free energy in NiAl, r²SCAN bound the guest too strongly, by 438% of the measured size.", "clean_boundary": {"method": "r²SCAN", "crystal": "θ phase", "disorientation_deg": 77.37, "energy_J_m2": 0.232, "excess_volume_A": 0.16, "work_of_separation_J_m2": 2.21, "roomiest_hole_radius_A": 1.97, "roomiest_hole_radius_in_the_bulk_A": 1.85, "repeat_in_coincidence_cells": 1, "found_by": "A search of 2,770 trials on interatomic potentials, ranked by the learned PET-MAD, varied the grains' slide, the boundary's number of atoms and its repeat, at the crystal's composition. r²SCAN relaxed the lowest candidates, and this is the lowest of those that ended soundly, or the simplest that ties with it. Another form lies within 3% of its energy."}, "in_the_perfect_crystal": [{"form": "in place of Cu", "r²SCAN": {"site_without_the_guest": {"neighbours": "2 Cu at a mean 2.40 Å and 8 Al at a mean 2.56 Å", "Voronoi_volume_A3": 12.1}, "guest_to_neighbours_A": {"Cu": [2.39, 2.39], "Al": [2.62, 2.62, 2.62, 2.62, 2.62, 2.62, 2.62, 2.62]}, "guest_Voronoi_volume_A3": 12.9, "largest_move_of_the_host_A": 0.07, "guest_Bader_charge_e": -1.51}}], "at_the_boundary": [{"form": "in place of Cu, on the plane", "such_places_per_nm2": 4.34, "r²SCAN": {"site_without_the_guest": {"neighbours": "8 Al at a mean 2.57 Å and 2 Cu at a mean 2.49 Å", "Voronoi_volume_A3": 12.6}, "guest_to_neighbours_A": {"Cu": [2.48, 2.48], "Al": [2.53, 2.53, 2.63, 2.65, 2.65, 2.73, 2.74, 2.74]}, "guest_Voronoi_volume_A3": 13.6, "largest_move_of_the_host_A": 0.16, "segregation_energy_eV": -0.02}}, {"form": "in place of Cu, 2.0 Å from the plane", "such_places_per_nm2": 8.67, "r²SCAN": {"site_without_the_guest": {"neighbours": "8 Al at a mean 2.57 Å and 2 Cu at a mean 2.45 Å", "Voronoi_volume_A3": 12.4}, "guest_to_neighbours_A": {"Cu": [2.4, 2.46], "Al": [2.48, 2.56, 2.58, 2.66, 2.67, 2.71, 2.78, 2.86]}, "guest_Voronoi_volume_A3": 13.6, "largest_move_of_the_host_A": 0.27, "segregation_energy_eV": 0.04}}], "lowest_form": {"segregation_energy_eV": {"r²SCAN": -0.02, "PBEsol": -0.01, "RPBE": -0.02}, "agreement": "In r²SCAN, PBEsol and RPBE the value is within 0.05 eV of zero."}, "cohesion": {"method": "The cell is parted at the weakest cut that was found for the clean boundary (others may be as weak) by 13 Å of vacuum, with a dipole correction, and relaxed. The change in the work of separation is the guest's energy on the faces less that in its lowest form at the boundary (Rice and Wang's measure), so a positive one strengthens it and a negative one embrittles it. This is ideal brittle parting, with no plasticity, and it matters only as far as the guest gathers there. r²SCAN relaxed 3 of the potential's forms on the faces.", "lab_check": "Too few measurements could be compared to pass or fail our changes to cohesion in conducting compounds. r²SCAN had the right sign for 0 of 2 guests that mechanical tests find to strengthen NiAl's boundaries, or for 2 of 2 with the guest left where the cut finds it. No other compound was checked.", "with_the_guest_in_its_lowest_form_on_or_just_under_either_face": {"form": "in place of Cu, in the outermost plane of a face that ends in Al and Cu", "r²SCAN": {"site_without_the_guest": {"neighbours": "6 Al at a mean 2.52 Å and 1 Cu at a mean 2.48 Å"}, "guest_to_neighbours_A": {"Al": [2.49, 2.51, 2.68, 2.69, 2.73, 2.78], "Cu": [2.62]}, "largest_move_of_the_host_A": 0.17, "guest_Bader_charge_e": -1.03, "change_in_work_function_eV": -0.03, "segregation_energy_eV": -0.51}, "change_in_work_of_separation_eV_per_guest": {"r²SCAN": -0.49, "PBEsol": -0.45, "RPBE": -0.44}, "at_this_coverage": {"r²SCAN": {"J_m2": -0.09, "percent_of_the_clean_work": -3.9}}, "agreement": "The methods agree on the sign. In r²SCAN, PBEsol and RPBE it lowers the work of separation of the boundary. They span 0.05 eV, or 10% of the largest."}, "with_the_guest_left_where_that_cut_finds_it": "the same form"}, "structure": {"about": "The lowest form at the boundary, relaxed in r²SCAN, in Å, from the guest outwards. The boundary is normal to z.", "cell": [[9.002, -3.842, 0.0], [6.001, 7.685, 0.0], [0.0, 0.0, 26.559]], "atoms": "Zn 0.00 0.00 0.00; Cu 0.11 -1.53 -1.94; Cu 0.11 -1.53 1.95; Al 2.14 1.36 0.00; Al -1.05 2.31 0.02; Al 2.06 -1.63 0.02; Al -2.09 -0.17 -1.62; Al -2.09 -0.18 1.62; Al -0.86 -2.59 0.00; Al 1.02 0.77 2.42; Al 1.02 0.77 -2.42; Al 1.00 3.70 1.57; Al -3.92 1.36 0.00; Al 1.00 3.71 -1.56; Cu -2.88 2.28 -1.95; Cu -2.89 2.28 1.96; Al -0.88 2.26 3.51; Al -0.88 2.26 -3.51; Al 4.01 -0.12 1.59; Al 4.01 -0.12 -1.59; Al -4.00 -1.62 0.01; Al -0.87 -0.73 -4.18; Al -0.87 -0.73 4.18; Cu 3.13 2.29 -1.96; Cu 3.12 2.29 1.97; Al -2.02 -3.07 2.37; Al 1.04 -3.94 -1.59; Al -2.02 -3.08 -2.37; Al 1.03 -3.95 1.60; Al 2.12 -1.57 3.51; Al 2.12 -1.58 -3.51; Cu -2.99 3.84 0.00; Cu -2.92 0.76 -3.83; Cu 3.04 3.82 0.00; Cu -2.92 0.77 3.83; Cu 0.09 -3.08 -3.82; Cu 0.09 -3.08 3.82; Cu 3.11 0.76 -3.83; Cu 3.11 0.76 3.83; Al -0.94 5.23 0.00; Al -3.89 -1.57 3.52; Al -3.89 -1.57 -3.53; Al 5.01 2.24 0.02; Al 1.05 0.76 -5.38; Al 1.05 0.76 5.38; Al -2.02 4.59 -2.37; Al -2.02 4.59 2.37; Al -5.02 0.76 -2.37; Al -5.02 0.76 2.37; Al 2.14 3.11 -4.18; Al 2.13 3.11 4.19; Cu -5.95 -0.03 0.00; Cu 0.09 4.60 -3.81; Cu 0.09 4.60 3.82; Cu -5.88 -1.56 -1.96; Cu -5.89 -1.56 1.96; Cu -2.91 -0.74 5.71; Cu -2.91 -0.74 -5.71; Al -1.95 -3.08 5.37; Cu 0.09 3.11 5.70; Al -1.95 -3.08 -5.37; Cu 0.09 3.11 -5.71; Al 1.04 -2.24 -6.05; Al 1.04 -2.24 6.05; Cu 3.09 -0.74 5.71; Cu 3.09 -0.74 -5.71; Al 2.13 -4.58 4.18; Al 2.13 -4.58 -4.18; Al -1.96 1.61 6.05; Al -1.96 1.61 -6.05; Al 5.13 2.27 3.51; Al 5.13 2.27 -3.52; Al 5.13 -0.74 4.19; Al 5.14 -0.74 -4.19; Cu 0.09 -4.58 5.71; Cu 0.09 -4.57 -5.71; Al -0.87 -0.74 7.24; Al -0.87 -0.74 -7.24; Al -1.96 4.60 -5.37; Al -1.95 4.60 5.37; Al -4.96 0.76 5.38; Al -4.96 0.75 -5.38; Al 4.04 1.61 -6.05; Al 4.05 1.61 6.05; Cu 0.08 1.60 7.58; Cu 0.08 1.60 -7.58; Al -4.96 -2.24 6.05; Al -4.96 -2.24 -6.05; Al 2.13 3.10 7.24; Al 2.13 3.10 -7.24; Al 2.13 0.10 7.92; Al 2.13 0.11 -7.92; Cu -2.92 -2.24 7.58; Cu -2.92 -2.24 -7.58; Cu 3.08 -2.24 7.58; Cu 3.08 -2.24 -7.59; Al -0.88 -3.74 7.91; Al -0.87 -3.73 -7.92; Al -3.88 0.10 7.92; Al -3.87 0.11 -7.92; Al 2.13 -4.58 7.24; Al 2.13 -4.58 -7.24; Al -0.88 3.95 7.91; Al -0.87 3.95 -7.92; Al 5.13 -0.74 7.24; Al 5.13 -0.74 -7.25; Al 1.04 -2.24 9.10; Al 1.04 -2.24 -9.11; Al -1.96 1.60 9.10; Al -1.96 1.60 -9.11; Cu 0.08 0.11 9.47; Cu 0.08 0.11 -9.47; Cu 6.08 1.60 7.58; Cu 6.08 1.60 -7.58; Al -1.96 -1.40 9.78; Al -1.95 -1.40 -9.78; Al 4.04 1.60 9.10; Al 4.04 1.60 -9.11; Al 1.04 2.44 9.78; Al 1.05 2.44 -9.78; Cu -2.92 -3.74 9.47; Cu -2.92 -3.74 -9.47; Al -4.96 -2.24 9.10; Al -4.96 -2.24 -9.11; Cu 3.08 -3.74 9.47; Cu 3.08 -3.73 -9.47; Al 4.05 -1.40 9.78; Al 4.05 -1.40 -9.78; Al 2.18 0.10 10.91; Al 2.18 0.11 -10.92; Al 1.04 -5.24 9.78; Al 1.05 -5.24 -9.78; Cu 6.08 0.11 9.47; Cu 6.08 0.11 -9.47; Cu 0.05 -1.43 11.32; Cu 0.05 -1.43 -11.33; Al -3.82 0.10 10.91; Al -0.82 -3.74 10.91; Al -3.82 0.11 -10.92; Al -0.82 -3.73 -10.92; Al -0.82 3.95 10.91; Al -0.82 3.95 -10.92; Al -0.86 0.97 11.71; Al -0.86 0.97 -11.71; Cu -2.95 2.42 11.32; Cu -2.95 2.42 -11.33; Cu 3.05 2.42 11.32; Cu 3.05 2.42 -11.33; Al 2.15 -2.87 11.71; Al 2.15 -2.87 -11.71; Al -3.86 -2.87 11.71; Al -3.86 -2.87 -11.71; Al 5.15 0.97 11.71; Al 5.15 0.97 -11.71; Cu -5.96 -1.43 11.32; Cu -5.96 -1.43 -11.33; Al 1.09 -0.51 13.28; Al -1.84 -1.38 13.28; Al 1.16 2.46 13.28; Cu 0.12 -2.97 13.28; Cu -2.88 0.87 13.28; Cu 3.12 0.87 13.28; Al -1.92 3.33 13.28; Al 4.16 -1.38 13.28; Cu 0.12 4.72 13.28; Al -4.92 -0.51 13.28; Al 4.09 3.33 13.28; Al 1.16 -5.22 13.28"}, "run_times": ["relaxations with the learned potential PET-MAD, which propose the guest's sites, 3 runs (96 to 168 atoms): 45 to 340 s each on 16 vCPUs (AMD EPYC).", "r²SCAN relaxation, 11 runs (96 to 168 atoms): 84 to 349 s each on 8 vCPUs (AMD EPYC).", "r²SCAN single point, with a search for lower electronic states, in the DFT code, 2 runs (96 atoms): 310 to 375 s each on 8 vCPUs (AMD EPYC).", "PBEsol stresses of the perfect crystal, for its lattice, in the DFT code (6 atoms): 51 s on 16 vCPUs (AMD EPYC).", "PBEsol single point, with a search for lower electronic states, in the DFT code, 2 runs (96 atoms): 158 to 205 s each on 8 vCPUs (AMD EPYC).", "RPBE stresses of the perfect crystal, for its lattice, in the DFT code (6 atoms): 49 s on 16 vCPUs (AMD EPYC).", "RPBE single point, with a search for lower electronic states, in the DFT code, 2 runs (96 atoms): 138 to 166 s each on 8 vCPUs (AMD EPYC, Intel Xeon).", "r²SCAN single point, with a search for lower electronic states, in the DFT code, 5 runs (168 atoms): 26 to 42 s each on one H200.", "PBEsol single point, with a search for lower electronic states, in the DFT code, 4 runs (168 atoms): 16 to 26 s each on one H200.", "RPBE single point, with a search for lower electronic states, in the DFT code, 4 runs (168 atoms): 18 to 35 s each on one H200."]}